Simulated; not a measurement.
{"formula": "InSbS", "space_group": "C2/m", "property": "point defect", "of": {"defect": "Sb vacancy"}, "method": {"name": "HSE06 supercell at one k-point, with the atoms held where r²SCAN+rVV10 left them after a search in PBEsol, and corrected for its size", "program": "VASP 6.6.1, with our DFT code for the band gap and the permittivities, and pydefect 0.10.1 for the correction", "known_error": "This sort of defect wasn't checked systematically, but donors' levels deeper than 0.1 eV were 0.3 eV from measured ones on average, and anion vacancies' 0.5 eV."}, "notes": ["Charges from +3 to −3 were calculated, in a supercell of 48 atoms whose images lie 11.2 Å apart. There, at one mean-value k-point, away from Γ, VASP relaxed 25 defect structures with PBEsol, and then, with r²SCAN+rVV10, the best at each charge that the defect held. A relaxation stops, often at its first step in the second functional, once it is predicted to gain under 4 meV more in the first or 8 meV in the second, and that gain is counted. One that runs out of steps may have up to 50 meV left. The size correction (after Kumagai and Oba) uses a static permittivity of 7.8 to 12.8 by axis.", "Only the nearest neighbours are listed, so longer bonds may be left out.", "The remaining notes are on the crystal's structure and ground state.", "Without spin–orbit coupling, a narrow gap in r²SCAN+rVV10 of a compound of Sb, Te, Hg or Tl can be too wide as well as too narrow."], "caution": "Some of these results are doubtful; see the notes after them.", "structure": {"cell": {"a": 12.235, "b": 3.984, "c": 7.87, "beta": 112.81}, "sites": [["In", "4i", 0.176, 0, 0.1063], ["Sb", "4i", 0.1584, 0, 0.448], ["S", "4i", 0.3891, 0, 0.1122]], "relaxed_in": "r²SCAN+rVV10", "starting_structure": "a calculated one from the Alexandria database"}, "values": {"host_band_gap_eV": 1.41, "stable_charges": [0, -1, -3], "transition_levels": [{"charges": "0/-1", "above_valence_band_eV": 0.51, "below_conduction_band_eV": 0.9}, {"charges": "-1/-3", "above_valence_band_eV": 1.26, "below_conduction_band_eV": 0.15}]}, "ground_state": {"method": "r²SCAN+rVV10", "program": "our DFT code", "energy_above_hull_meV_per_atom": 57, "magnetic_order": "none"}, "notes_on_the_results": {"notes": ["VASP then ran HSE06 on five of the defect's structures and on the perfect cell, with the atoms held. Those are the states that were stable in r²SCAN or might become so, and the hybrid hasn't tested any other charge. The valence-band top is the perfect cell's highest level, moved by r²SCAN's step from its k-point to the true top, and the gap of 1.4 eV is HSE06's by our DFT code. These values leave out spin–orbit coupling, which narrows the ground state's gap by 0.06 eV.", "As the Fermi level rises through the gap, the defect's charge goes from 0 to −1, then −3. (0/−1) lies 0.51 eV above the valence-band top and 0.90 eV below the conduction-band bottom. (−1/−3) lies 1.26 eV above the valence-band top and 0.15 eV below the conduction-band bottom. It takes more than one electron at once (negative U), and there the charge −2 lies 0.64 eV higher. No positive state was found to be stable in the gap (though the crossing (+1/0) lies only 0.21 eV inside the valence band).", "Counting from the valence-band top, the study from r²SCAN+rVV10's energies, in the same gap, has (0/−1) at 0.53 eV; (−1/−3) at 1.16 eV.", "At a charge of 0, with one unpaired electron and 74% of the atoms' spin on two Sb, its nearest In (at first 2.78 Å away) moves about 0.45 Å inwards, and its 2 nearest Sb (at first 2.87 Å away) move by under 0.05 Å on average. At a charge of −1, one In atom nearby moves 1.1 Å, and then has 3 S at 2.66 to 2.83 Å and 2 Sb at 2.94 Å. At a charge of −3, one In atom nearby moves 1.9 Å towards the site, and then has 4 S at 2.75 to 3.04 Å, 1 In at 2.88 Å and 1 Sb at 2.92 Å, while one other In atom moves 1.4 Å towards the site.", "That near the conduction-band bottom, and at so high a charge, (−1/−3) may not lie in the gap at all, given the error of the correction for the cell's size.", "The remaining notes are on the crystal's structure and ground state.", "The crystal lies 57 meV per atom above another structure of this formula, one from our own calculations in space group Pnma."]}, "run_times": {"this_property": ["Our DFT code, r²SCAN single point, 2 runs (6 atoms): 3 s (60 k-points) and 10 s (240 k-points) on 4 vCPUs.", "Our DFT code, r²SCAN single point with band energies (6 atoms, 60 k-points, bands at 114 k-points): 4 s on 16 vCPUs (AMD EPYC).", "Our DFT code, r²SCAN single point with band energies, 4 runs (6 atoms): from 3 s (60 k-points, bands at 11 k-points) to 12 s (108 k-points, bands at 4 k-points) on 4 vCPUs, summing to 24 s.", "Our DFT code, HSE06 single point with band energies (6 atoms, 108 k-points, bands at 5 k-points): 82 s on 16 vCPUs (AMD EPYC).", "Our DFT code, r²SCAN DFPT Γ-point phonons, permittivity and Born charges with their ground state (6 atoms, 108 k-points, further k-points of its own for the field's response): 32 s on 16 vCPUs (AMD EPYC).", "pydefect, finite-size charge corrections, 30 runs: 2 to 4 s each on 4 vCPUs, summing to 68 s.", "Its runs, timed or not, include those on the perfect crystal, and the semilocal search for the defect's structures."]}}